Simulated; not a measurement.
{"formula": "Tl3ZnMn2F9", "space_group": "P-3m1", "property": "effective masses", "method": {"name": "r²SCAN+U without spin–orbit coupling or phonons, as the bare bands' conductivity masses, averaged over each edge's carriers at 300 K", "program": "The DFT code and BoltzTraP2 26.3.1"}, "notes": ["A carrier's mass is the harmonic mean over directions.", "The distance to the next band is the least at one k-point, among the states within 0.1 eV of the edge.", "Spin–orbit coupling on its heavy atoms can change the masses markedly.", "The moments are held in their order, which a real crystal may have lost at 300 K. Another order, even of nearly the same energy, can halve or double a heavy mass.", "Values are capped at 50 mₑ. A heavier mass is only rough, and the interpolation's noise can make it far too light.", "These masses can depend strongly on the U, and with the same U two codes differed by a quarter in one of our tests. Real carriers in such a crystal may hop as small polarons, which are left out.", "The remaining notes are on the crystal's structure and ground state.", "In our tests on five chlorides and bromides, the gap in r²SCAN with a U was up to 1.5 eV too narrow. We have tested no fluoride, whose gap may be several eV too narrow.", "With spin–orbit coupling a gap in r²SCAN+U is usually too narrow, so it needn't be nearer the real one than the gap without.", "r²SCAN+U can choose the wrong magnetic order, or give one to a crystal that really has none."], "caution": "Some of these results are doubtful; see the notes after them.", "structure": {"cell": {"a": 5.94, "c": 7.28}, "sites": [["Tl", "1a", 0, 0, 0], ["Tl", "2d", "1/3", "2/3", 0.3354], ["Zn", "1b", 0, 0, 0.5], ["Mn", "2d", "1/3", "2/3", 0.8293], ["F", "3e", 0.5, 0, 0], ["F", "6i", 0.1631, 0.8369, 0.6617]], "relaxed_in": "r²SCAN+U (U = 1.7 eV on Mn)", "starting_structure": "a calculated one from the Alexandria database"}, "values": {"electron_mass_mₑ": 0.5, "electron_masses_by_direction_mₑ": {"in the ab plane": 0.5, "along c": 0.49}, "electron_density_of_states_mass_mₑ": 1.1, "effective_density_of_conduction_states_at_300_K_per_cm3": 3e+19, "conduction_bottom_at": "L", "distance_to_the_next_conduction_band_of_its_spin_eV": 0.98, "hole_mass_mₑ": 21, "hole_masses_by_direction_mₑ": {"in the ab plane": 15, "along c": "over 50"}, "hole_density_of_states_mass_mₑ": 31, "effective_density_of_valence_states_at_300_K_per_cm3": 4.4e+21, "valence_top_at": "L", "distance_to_the_next_valence_band_of_its_spin_eV": 0.0}, "ground_state": {"method": "r²SCAN+U", "program": "dft", "energy_above_hull_meV_per_atom": 0, "magnetic_order": "antiferromagnetic"}, "notes_on_the_results": {"notes": ["Holes, whose edge lies at L: 15.1 mₑ in the ab plane and 110 along c, with a harmonic mean of 21.1. Their density-of-states mass, with all bands and valleys, is 31.5 mₑ. At the edge's own wavevector, the next band of its spin lies 0.35 eV lower. Among the states within 0.1 eV of the edge, that vertical distance falls to zero.", "The remaining notes are on the crystal's structure and ground state.", "In rougher runs, whose k-points may differ, another magnetic order lies only 0.9 meV per Mn above the one that is given, and has a gap in r²SCAN+U that is about 0.4 eV narrower."], "on_the_method": {"known_error": "We have no test on magnets or on bands as narrow as its holes', whose masses depend strongly on the functional and the U, and whose real carriers often hop as small polarons."}}, "run_times": {"this_property": ["r²SCAN+U single point with band energies, 6 runs (15 atoms, 240 k-points, spin-polarised): from 13 s (bands at 38 k-points) to 92 s (bands at 320 k-points) on 16 vCPUs (Intel Xeon), summing to 5.6 min.", "BoltzTraP2, band interpolation and Boltzmann transport (15 atoms, 6 bands, 700 irreducible k-points): 18 s on 4 vCPUs (Intel Xeon).", "Together these used 91 vCPU-minutes."]}}